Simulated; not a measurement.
{"title": "CH₃* → CH₂* + H*, at the two atoms of one dimer (Ge–CH₃ and Ge–H) on Si(001)-2×1, with its top layer of Ge", "sort": "decomposition of an adsorbed fragment", "process": "epitaxy on Si from the vapour, or its doping, pretreatment or contamination", "equation": "CH₃* → CH₂* + H*", "surface": "Si(001)-2×1, with its top layer of Ge: rows of dimers, eight to a cell. It is clean but for the reacting site. The site is the two atoms of one dimer (Ge and Ge), of which the first bears CH₃ and the second H. In the equation, * marks a group on the surface.", "series": [{"series": "decomposition of an adsorbed fragment, as the reaction changes (crystal: Si; face: (001)-2×1; cover of the other sites: none; site: the two atoms of one dimer; other atom's group: H; top layers: with its top layer of Ge)", "what_changes": "the reaction", "here": "CH₃* → CH₂* + H*, at the two atoms of one dimer (Ge–CH₃ and Ge–H)"}, {"series": "decomposition of an adsorbed fragment, as the top layers change (reaction: CH₃* → CH₂* + H*; crystal: Si; face: (001)-2×1; cover of the other sites: none; site: the two atoms of one dimer; other atom's group: H)", "what_changes": "the top layers", "here": "with its top layer of Ge, at the two atoms of one dimer (Ge–CH₃ and Ge–H)"}], "method": {"slab": "The slab has 7 atomic layers, and was built at the bulk's r²SCAN+rVV10 lattice constants. Its lowest two layers are held, as is the underside's ending of H. The top's reconstruction and cover were chosen, and weren't tested against others. For this record DFT relaxed all but the 64 held atoms of the slab's 149 (Ge₁₆Si₉₆CH₃₆), in a periodic cell of 15.37 by 15.37 Å at 90° (2.36 nm²) that is 25 Å high. Any DFT that went into making the slab beforehand, as for its lattice constants, was done in our DFT code, another plane-wave PAW code.", "dft": "Plane-wave PAW DFT in VASP 6.6.1, with a cutoff of 500 eV, the single k-point (0.25, 0.25), Gaussian smearing of 0.02 eV and a dipole correction. The PAW datasets are VASP's C_GW_new, Ge_d, H_GW and Si, whose projectors are applied in real space on slabs. Structures were converged on r²SCAN+rVV10's own forces, to 0.03 eV/Å unless a doubt says otherwise, by our optimiser, in which a learned potential only chooses the next point, or for some of this step's minima by a preconditioned L-BFGS on DFT's forces alone. Each energy is then a single point from a fresh start, with its total moment held at a whole number. Where a closed shell on a slab had orbitals that polarise easily, or a narrow gap, a start with opposed moments was tried too, and a triplet if that won, if the gap was narrow or, in r²SCAN+rVV10, if one atom had filled and empty levels close together. A molecule with a small gap was tried at other total moments. Other methods began from r²SCAN+rVV10's moments, and on a slab kept an open shell's total. The lowest state is given, and that search can miss a lower one. The values in HSE06-D3(BJ), rev-vdW-DF2 and RPBE are such single points on r²SCAN+rVV10's structures, and not those methods' own minima or saddles. RPBE has no dispersion term, so can put a state that dispersion binds, as it does a large adsorbed molecule, far too high. Short launches in RPBE start each run, seed its spins, and print the charges of r²SCAN+rVV10's orbitals, which they then hold still. Their energies and forces, of which VASP can warn, aren't used.", "search": "Paths were searched with the potential PET-MAD (PET-MAD-S 1.6, learned from r²SCAN without spin), with D3(BJ) added. From 13 choices of reacting atoms it relaxed 106 poses with the bonds half made, tried to climb from 16 of them to saddles, and drove the bonds from 10 other starts, and found 11 paths, repeats included. The choices were of these sorts: the group's H moves to a surface Ge atom that is two bonds from its site, and its C atom bonds to a surface Ge atom that is bonded to its site; the group's H moves to a surface Ge atom that is two bonds from its site, and its C atom bonds to a surface Ge atom that is two bonds from its site; the group's H moves to a surface Ge atom that is two bonds from its site, and its C atom bonds to a surface Ge atom that is three or more bonds from its site; the group's H moves to a surface Ge atom that is three or more bonds from its site, and its C atom bonds to a surface Ge atom that is bonded to its site; the group's H moves to a surface Ge atom that is three or more bonds from its site, and its C atom bonds to a surface Ge atom that is two bonds from its site; the group's H moves to a surface Ge atom that is three or more bonds from its site, and its C atom bonds to a surface Ge atom that is three or more bonds from its site. 3 of the lowest paths were then tried in DFT. The record gives one that runs downhill from the gas if there is one, and otherwise the lowest, preferring those without side reactions. Each saddle has a negative curvature in DFT, and was followed down on both sides. A lower path, or another reaction altogether, may exist.", "zero_point_terms": "They are harmonic, from the vibrations of 13 atoms at and around the reacting bonds, with all the others held. Each is for r²SCAN+rVV10's own states, and needn't suit a method whose value is between others. DFT's are from central differences of 0.03 Å, which soften the turning of an X–H, so that a free H₂'s or HF's reads up to about 200i cm⁻¹. "}, "known_errors": ["This sort of step missed our check against measurements. Against a barrier that we estimated from the measured lifetime of SiH₃ on Si(001) and an assumed prefactor, with zero-point terms added and the lowest of our mechanisms, r²SCAN+rVV10 was 0.34 eV too low (36% of its size). On the same structures the error was 0.34 eV (37%) in HSE06-D3(BJ), 0.53 eV (56%) in rev-vdW-DF2, 0.40 eV (43%) in RPBE. These checks, and any counts of repeated searches, are from calculations in our DFT code, another code. On our DFT code's structures for 81 cases, VASP's barriers and energies differed from that code's by a mean 0.016 eV in r²SCAN+rVV10 (1.4% of their mean size), by 0.009 eV or less in HSE06-D3(BJ) and RPBE (under 1%), and by 0.031 eV in rev-vdW-DF2 (3%). In the 38 quickest of 64 cases that were repeated whole, r²SCAN+rVV10's values differed by a median 0.013 eV (1%). But three of those searches ended with another path or site, and had values up to fourfold, or 1.5 eV, apart.", "In 94 random steps of this kind, a second search with two to four times the tries found a path more than 0.1 eV lower, or one with no barrier, in 6, where barriers averaged 1.0 eV. Six slower ones hadn't ended, and neither search can find a mechanism that wasn't among its routes.", "In our DFT code, a finer k-mesh moved barriers and reaction energies by under 0.01 eV on average (under 1%), and by 0.17 eV at most.", "Energies are electronic ones, extrapolated to no smearing, with no zero-point, thermal or entropy terms and no spin–orbit coupling. They hold for this slab and coverage, and the slab's size wasn't varied for this case."], "doubts": ["Some of these results are doubtful; see the notes after them."], "reacting_bonds": {"site_and_mechanism": "the group's H moves to a surface Ge atom that is three or more bonds from its site, and its C atom bonds to a surface Ge atom that is two bonds from its site", "bonds_to_form": ["H147–Ge10", "C146–Ge7"], "bonds_to_break": ["C146–H147"]}, "outcome": "Two saddles were found on the path.", "values": [{"quantity": "barrier", "definition": "The energy of saddle 1 less that of the surface before the step. It's the path's largest rise from a minimum to a later saddle.", "eV": null}, {"quantity": "reverse barrier", "definition": "The energy of saddle 1 less that of the path's end. It's the largest such rise on the way back from the path's end.", "eV": null}, {"quantity": "reaction energy", "definition": "The energy of the path's end less that of the surface before the step. It's negative where the step releases energy. The product is the minimum in which this path ends, relaxed again from a start with unpaired spins, and may not be the lowest.", "zero_point_term_to_add_eV": {"r²SCAN+rVV10": -0.09}}, {"quantity": "reaction energy to the lowest product found", "definition": "The same equation's energy, to the lowest product of a separate search over sites and conformers, which a learned potential proposed and DFT relaxed. No path to that product was calculated. This case's series take this value. Its route or site, before it relaxed: the group's H moves to a surface Ge atom that is three or more bonds from its site, and its C atom bonds to a surface Ge atom that is bonded to its site. In it Ge8 is bonded to H148, Si20, Si24 and Ge7; Ge11 is bonded to C146, Si23 and Si27; Ge12 is bonded to H145, C146, Si24 and Si28; C146 is bonded to H149, H147, Ge11 and Ge12; H148 is bonded to Ge8.", "eV": {"r²SCAN+rVV10": 0.62, "HSE06-D3(BJ)": 0.67, "rev-vdW-DF2": 0.62, "RPBE": 0.78}, "agreement": "The slab's 3 methods with dispersion agree on the sign, and span 0.05 eV, or 8% of r²SCAN+rVV10's value. RPBE, without dispersion, has the same sign as r²SCAN+rVV10."}], "notes": ["No rate is given, since the barrier or the vibrations that were calculated don't support one.", "HSE06-D3(BJ)'s values, and any that build on them, are less sure for saddle 1, where r²SCAN+rVV10's gap is under 0.3 eV, since exact exchange on so few k-points can open a false gap.", "HSE06-D3(BJ)'s exact exchange is on VASP's coarser grid (PRECFOCK = Fast). "], "states": {"about": "All of these are r²SCAN+rVV10's, unless a key names another method. An atom's number is its place in the cell, and a bonded neighbour is any atom within about 1.3 times the sum of the covalent radii, which at a saddle can be a mere contact. Energies count from the surface before the step, with any arriving gas far away. An imaginary wavenumber is from DFT's curvature along a direction that the optimiser's model gave, so its size is roughly a lower limit. Stiff vibrations are the harmonic ones above 1300 cm⁻¹, of the atoms around the reacting bonds alone. An atom's moment is that within its Voronoi cell. A slab's gap and edges are those of the whole thin slab at its k-points, surface states and underside included, so they aren't the material's own. Those points omit Γ, so they can overstate even the slab's gap, and serve only to compare states. The dipole is the whole cell's, and is positive where its positive end is on top. Bader's charges are left out where their basins were doubtful, and on a slab with covalent bonds between like atoms, where their signs can mislead. Hirshfeld's are on another scale, and are usually several times smaller. ", "in_order": [{"state": "the surface before the step", "is": "a minimum", "energy_eV": 0.0, "lengths_Å": {"H147–Ge10": 3.47, "C146–Ge7": 4.15, "C146–H147": 1.09}, "stiff_vibrations_per_cm": [1437, 1441, 3026, 3120, 3131], "bonded_neighbours_Å": {"Ge7": "Si19 2.45, Si23 2.46, Ge8 2.50", "Ge10": "Si22 2.45, Si26 2.45, Ge9 2.51", "H147": "C146 1.09"}, "hirshfeld_charges_e": {"Ge7": -0.06, "Ge10": -0.06, "C146": -0.19, "H147": 0.03}, "gap_eV": {"r²SCAN+rVV10": 0.88, "HSE06-D3(BJ)": 1.27}, "band_edges_from_the_vacuum_eV": {"r²SCAN+rVV10": {"highest_filled": -5.24, "lowest_empty": -4.36}, "HSE06-D3(BJ)": {"highest_filled": -5.39, "lowest_empty": -4.11}}, "dipole_e_Å": 0.06}, {"state": "the path's start", "is": "a minimum", "energy_eV": 0.0, "lengths_Å": {"H147–Ge10": 3.56, "C146–Ge7": 4.15, "C146–H147": 1.09}}, {"state": "saddle 1", "is": "a saddle", "lengths_Å": {"H147–Ge10": 1.59, "C146–Ge7": 4.24, "C146–H147": 2.22}, "angles_deg": {"C146–H147–Ge10": 141, "H147–C146–Ge7": 108}, "imaginary_wavenumber_per_cm": 630, "stiff_vibrations_per_cm": [1343, 1681, 3071, 3182], "bonded_neighbours_Å": {"Ge7": "Si19 2.44, Si23 2.46, Ge8 2.50", "Ge10": "H147 1.59, Si22 2.38, Si26 2.38, Ge9 2.59", "C146": "H149 1.09, H148 1.09, Ge11 1.88", "H147": "Ge10 1.59"}, "hirshfeld_charges_e": {"Ge7": -0.07, "Ge10": 0.06, "C146": -0.14, "H147": -0.04}, "moments_muB": {"cell": 0.0, "C146": 0.57, "Ge9": -0.46}, "gap_eV": {"r²SCAN+rVV10": 0.24, "HSE06-D3(BJ)": 0.46}, "dipole_e_Å": 0.08}, {"state": "intermediate 1", "is": "a minimum", "energy_eV": 1.73, "lengths_Å": {"H147–Ge10": 1.54, "C146–Ge7": 4.12, "C146–H147": 3.84}}, {"state": "saddle 2", "is": "a saddle", "lengths_Å": {"H147–Ge10": 1.54, "C146–Ge7": 2.96, "C146–H147": 4.19}, "angles_deg": {"C146–H147–Ge10": 118, "H147–C146–Ge7": 108}, "stiff_vibrations_per_cm": [1359, 2054, 3081, 3215], "bonded_neighbours_Å": {"Ge7": "Si23 2.43, Si19 2.52, Ge8 2.52", "Ge10": "H147 1.54, Si26 2.39, Si22 2.40, Ge9 2.51", "C146": "H149 1.09, H148 1.09, Ge11 1.91", "H147": "Ge10 1.54"}, "hirshfeld_charges_e": {"Ge7": -0.04, "Ge10": 0.05, "C146": -0.16, "H147": -0.06}, "moments_muB": {"cell": 0.0, "C146": -0.63, "Ge9": 0.56}, "gap_eV": {"r²SCAN+rVV10": 0.59}, "dipole_e_Å": 0.07}, {"state": "the path's end", "is": "a minimum", "lengths_Å": {"H147–Ge10": 1.54, "C146–Ge7": 2.07, "C146–H147": 4.55}, "stiff_vibrations_per_cm": [1363, 2064, 3044, 3120], "bonded_neighbours_Å": {"Ge7": "C146 2.07, Si23 2.36, Si19 2.50, Ge8 2.51", "Ge10": "H147 1.54, Si26 2.39, Si22 2.39, Ge9 2.50", "C146": "H149 1.09, H148 1.10, Ge7 2.07, Ge11 2.09", "H147": "Ge10 1.54"}, "hirshfeld_charges_e": {"Ge7": 0.09, "Ge10": 0.05, "C146": -0.19, "H147": -0.06}, "moments_muB": {"cell": 0.0, "Ge9": -0.59, "Ge8": 0.57}, "gap_eV": {"r²SCAN+rVV10": 0.66, "HSE06-D3(BJ)": 1.02}, "dipole_e_Å": 0.12}]}, "structures": {"about": "Positions in Å of the reacting groups and the atoms that hold them, with the vacuum along +z. The slab is periodic in its plane, so two bonded atoms may be printed a cell apart. The minima and saddles are r²SCAN+rVV10's.", "the path's start": "Ge7 8.14 3.86 15.39; Ge8 10.52 3.80 14.63; Ge9 0.94 7.69 14.59; Ge10 3.32 7.69 15.40; Ge11 8.28 7.69 15.03; Si19 7.75 2.05 13.79; Si22 3.78 5.90 13.78; Si23 7.78 5.70 13.80; Si26 3.77 9.48 13.78; C146 7.64 7.69 16.89; H147 6.55 7.69 16.89; H148 8.01 6.80 17.41; H149 8.00 8.59 17.40", "saddle 1": "Ge7 8.14 3.86 15.38; Ge8 10.52 3.82 14.61; Ge9 0.84 7.69 14.75; Ge10 3.40 7.69 15.09; Ge11 7.90 7.69 15.03; Si19 7.76 2.05 13.79; Si22 3.82 5.80 13.69; Si23 7.77 5.68 13.77; Si26 3.82 9.57 13.69; C146 6.71 7.69 16.49; H147 4.51 7.69 16.23; H148 6.62 6.78 17.08; H149 6.62 8.61 17.08", "saddle 2": "Ge7 8.15 4.09 15.34; Ge8 10.56 3.84 14.64; Ge9 0.53 7.69 15.11; Ge10 3.04 7.69 15.05; Ge11 8.34 7.58 15.02; Si19 7.71 2.07 13.88; Si22 3.77 5.81 13.74; Si23 7.80 5.74 13.59; Si26 3.75 9.56 13.74; C146 7.79 6.72 16.63; H147 3.72 7.68 16.43; H148 6.74 6.50 16.79; H149 8.41 6.70 17.52", "the path's end": "Ge7 8.40 4.27 15.01; Ge8 10.88 3.88 14.99; Ge9 0.61 7.68 14.97; Ge10 3.10 7.69 15.03; Ge11 8.35 7.35 15.01; Si19 7.71 2.10 13.96; Si22 3.80 5.80 13.74; Si23 7.86 5.80 13.30; Si26 3.75 9.59 13.73; C146 7.86 5.79 16.30; H147 3.72 7.69 16.44; H148 6.77 5.78 16.45; H149 8.36 5.80 17.27"}, "notes_on_the_results": {"doubts": ["A further relaxation, which began with an unpaired electron on each lone dangling bond, lowered the path's end by 0.32 eV in r²SCAN+rVV10, and the values use that form. The way to it wasn't calculated, and any other state with two such bonds may be too high by about as much.", "A lower electronic state turned up at intermediate 1, and was relaxed there. The path itself was followed in a higher one.", "The single point of saddle 1, whose energy is the one used, lies 0.14 eV below the run that made its structure, so the two are probably in different electronic states.", "The single point of saddle 2, whose energy is the one used, lies 0.55 eV below the run that made its structure, so the two are probably in different electronic states."]}, "run_times": ["relaxations with the learned potential PET-MAD and D3(BJ) (149 atoms): 52 s on 8 vCPUs (AMD EPYC).", "r²SCAN+rVV10 relaxation in VASP, with the learned potential PET-MAD choosing the steps, 10 runs (149 to 151 atoms): 879 to 6,278 s each on 32 vCPUs (AMD EPYC, Intel Xeon).", "r²SCAN+rVV10 single point in VASP, after a rough start in RPBE, 13 runs (149 atoms): 1,670 to 6,035 s each on 32 vCPUs (AMD EPYC, Intel Xeon).", "search for the step's paths with the learned potential PET-MAD and D3(BJ) (149 atoms): 4,057 s on 16 vCPUs (AMD EPYC).", "r²SCAN+rVV10 search for saddles and their ends in VASP, with the learned potential PET-MAD choosing the steps, 2 runs (149 atoms): 26,669 to 87,590 s each on 32 vCPUs (AMD EPYC).", "rev-vdW-DF2 single point in VASP, after a rough start in RPBE, 2 runs (149 atoms): 457 to 1,207 s each on 16 vCPUs (Intel Xeon).", "RPBE single point in VASP, after a rough start in RPBE, 2 runs (149 atoms): 302 to 373 s each on 16 vCPUs (Intel Xeon).", "HSE06-D3(BJ) single point in VASP, after a rough start in RPBE, 5 runs (149 atoms): 1,474 to 16,813 s each on 32 vCPUs (AMD EPYC, Intel Xeon).", "rev-vdW-DF2 single point in VASP, after a rough start in RPBE, 3 runs (149 atoms): 591 to 1,047 s each on 32 vCPUs (AMD EPYC, Intel Xeon).", "RPBE single point in VASP, after a rough start in RPBE, 3 runs (149 atoms): 517 to 947 s each on 32 vCPUs (AMD EPYC).", "r²SCAN+rVV10 force constants by finite differences in VASP, 4 runs (149 atoms): 12,437 to 26,852 s each on 32 vCPUs (AMD EPYC, Intel Xeon).", "search for the lowest product with the learned potential PET-MAD and D3(BJ) (149 atoms): 731 s on 16 vCPUs (AMD EPYC).", "r²SCAN+rVV10 relaxation in VASP, by a preconditioned L-BFGS (149 atoms): 4,858 s on 32 vCPUs (Intel Xeon)."]}